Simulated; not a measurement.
{"series": "Guests making the same hops into vacancies of amorphous Ta₃₆Si₁₄N₅₀, in which only the guest changes", "guest": "Zr", "host": "amorphous Ta₃₆Si₁₄N₅₀", "what": "One Zr atom on a site of Ta, hopping into a vacancy of that site's element beside it. A real glass needn't diffuse by vacancies, which can close up, above all when it's warm.", "method": "Plane-wave PAW DFT in our DFT code, in neutral cells at the host's own lattice, with a Gaussian smearing of 0.1 eV and no vibrational terms. r²SCAN relaxed the atoms to about 0.025 eV/Å, and ran climbing-image elastic bands to 0.06, at the one k-point (¼, ¼, ¼) and without the program's default test that a top has only one unstable direction. Its energies are single points with a search for lower electronic states, on a shifted 2×2×2 mesh, with a smooth cutoff centred on 510 eV, and are extrapolated to no smearing. PBEsol and RPBE have the same structures, scaled to the host's volume in that functional, with no relaxation or search of their own, so a very low barrier can come out negative. They start from r²SCAN's state, or for a foreign guest from V to Ni afresh, with a moment on it.", "search": "The learned potential PET-MAD-S 1.6 tried 24 random vacancies, each with up to three of its nearest like atoms. 20 stayed open at both ends of a hop with a barrier, and each took its easiest such hop. r²SCAN ran 12 of them for the host's own atom, and these are among those that it confirmed. So they aren't a fair sample of all its sites, and probably favour that atom over a guest. A guest starts from that atom's band. The potential also relaxed three bowed paths for it, and r²SCAN ran the lowest that went another way, if that was about as low. Other neighbours' hops, and the vacancy's way back round the guest, weren't tried.", "definitions": "The substitution energy is that of exchanging a host atom for the guest, with both elements as reservoirs. It and the binding count from any lower state to which the host relaxed once its atom was put back (host_settled_by_eV). A vacancy's formation energy is against its own element too. The binding is positive where the guest makes the vacancy cheaper to form. The barrier is the path's top over its start. The activation over the host's own atom is the guest's barrier, less that atom's on the same hop and less the binding. An element's reference is its crystal, relaxed in each functional: hexagonal close-packed Zr; body-centred cubic Ta. A rate is (kT/h) exp(−barrier/kT), with that prefactor assumed, for a guest that is already at the start. It ignores the hop back, and so is no rate of diffusion. Neighbours lie within 0.45 Å of the sum of the two covalent radii. Charges and volumes are Bader's, and are null where the program warned of unstable basins at or beside the guest, and for Be, whose charges proved erratic. Moments are Hirshfeld's, and in a host that is otherwise no magnet a small one on the cell alone may be an artefact. atoms_near lists those within 3.6 Å of the guest, by their x, y and z from it in Å. band is at the one k-point, and gives each image's distance of the guest from its start in Å, and its energy in eV. Of the other bands, an unfinished one was usually stopped as too high, so its top is no saddle, and one to no well ends under 0.05 eV below its top. band's_warnings are the program's own codes. estimated_change_at_a_relaxed_volume_eV comes from the pressures and the bulk modulus, and isn't included in any value.", "lab_check": "This sort of host hasn't been checked. In metallic glasses, changes between guests in the main method's mean activation over the host's own atom missed those in measured activation energies of diffusion by 105% of their size.", "known_errors": "Sites differ, and one guest's barriers in one host scatter by a median 60% of their mean. A missed path leaves a barrier too high. Twice as many bowed paths from another seed moved 48 barriers by a mean of 0.000 eV (0.0% of their mean size). Going from the one k-point to the mesh moved 1309 barriers of voids and vacancies by a mean of 0.05 eV (5% of their mean size), and a 3×3×3 mesh then moved 16 voids' barriers by a mean of 0.02 eV (1% of their mean size). VASP's r²SCAN, on the same structures, differed from 23 barriers by a mean of 0.005 eV (0.5% of their mean size). The test of a top's order left 13 voids' barriers unchanged, 12 of them in metallic glasses. Three more, in trial cells of nitrides, gave no comparison, as the repeat found a lower start. No larger cell was tried.", "the_host": {"cells": "3 periodic cells with no surface, chosen from four or five for a low energy and no strong Bragg peak, though so small a cell can be partly ordered or demixed. Learned potentials quenched them from the melt (NEP89, under 1 GPa, at about 500 K/ps; PET-MAD-S 1.6 at about 200 K/ps), with springs to keep hot anions from pairing. The learned PET-MAD-S 1.6 annealed each briefly and kept whichever of 320 or more local disturbances, swaps of unlike atoms among them, lowered it, and r²SCAN relaxed it to about zero stress. Such a glass can still settle further, and a deposited film can be more porous, less pure or crystalline.", "atoms_in_a_cell": {"N": 56, "Si": 16, "Ta": 40}, "in_r²SCAN_without_spin": {"density_g_cm3": 10.23, "one_cell's_rough_bulk_modulus_GPa": 190, "states_at_the_Fermi_level_per_eV_and_atom": 0.2}}, "over_the_hops": {"on_Ta_sites": {"substitution_energy_eV": {"count": 1, "mean": {"r²SCAN": -0.72, "PBEsol": -0.54, "RPBE": -0.61}, "methods'_agreement_beyond_0.05_eV": {"on_each_member's_sign": {"agree": 1, "disagree": 0}}}, "binding_to_the_vacancy_eV": {"count": 1, "mean": {"r²SCAN": 0.43, "PBEsol": 0.53, "RPBE": 0.44}, "methods'_agreement_beyond_0.05_eV": {"on_each_member's_sign": {"agree": 1, "disagree": 0}}}, "barrier_eV": {"count": 1, "mean": {"r²SCAN": 0.28, "PBEsol": 0.29, "RPBE": 0.34}, "methods'_agreement_beyond_0.05_eV": {"on_each_member's_sign": {"agree": 1, "disagree": 0}}}, "activation_over_the_host's_own_atom_eV": {"count": 1, "mean": {"r²SCAN": -1.16, "PBEsol": -1.22, "RPBE": -1.11}, "methods'_agreement_beyond_0.05_eV": {"on_each_member's_sign": {"agree": 1, "disagree": 0}}}}}, "hops": [{"hop": 1, "cell": 2, "between_sites_of": "Ta", "barrier_eV": {"r²SCAN": 0.28, "PBEsol": 0.29, "RPBE": 0.34}, "end_over_start_eV": {"r²SCAN": -1.25, "PBEsol": -1.03, "RPBE": -1.16}, "substitution_energy_eV": {"r²SCAN": -0.72, "PBEsol": -0.54, "RPBE": -0.61}, "binding_to_the_vacancy_eV": {"r²SCAN": 0.43, "PBEsol": 0.53, "RPBE": 0.44}, "activation_over_the_host's_own_atom_eV": {"r²SCAN": -1.16, "PBEsol": -1.22, "RPBE": -1.11}, "barrier_of_the_host's_own_atom_eV": {"r²SCAN": 1.01, "PBEsol": 0.99, "RPBE": 1.01}, "vacancy's_formation_energy_with_no_guest_eV": {"r²SCAN": 2.25, "PBEsol": 2.56, "RPBE": 1.8}, "log10_of_the_hop's_rate_per_s": {"100 °C": {"r²SCAN": 9.2, "PBEsol": 8.9, "RPBE": 8.3, "spread": 0.9}, "400 °C": {"r²SCAN": 11.1, "PBEsol": 10.9, "RPBE": 10.6, "spread": 0.5}}, "in_r²SCAN": {"with_no_vacancy": {"distance_from_the_site_Å": 0.0, "neighbours": {"N": {"count": 5, "shortest_Å": 2.09, "mean_Å": 2.18}, "Si": {"count": 1, "shortest_Å": 3.19, "mean_Å": 3.19}, "Ta": {"count": 9, "shortest_Å": 2.92, "mean_Å": 3.23}}, "charge_e": 1.99, "volume_Å³": 11.3, "moment_μB": 0.1, "cell's_moment_μB": 0.4}, "at_the_start": {"neighbours": {"N": {"count": 5, "shortest_Å": 2.09, "mean_Å": 2.26}, "Si": {"count": 2, "shortest_Å": 3.07, "mean_Å": 3.18}, "Ta": {"count": 9, "shortest_Å": 2.98, "mean_Å": 3.4}}, "charge_e": 2.1, "volume_Å³": 12.2, "moment_μB": 0.0, "atoms_near": "N -1.29 -1.30 -1.00; N -1.30 0.99 1.33; N 1.26 -1.47 0.90; N -0.69 1.42 -1.72; N 1.22 -0.70 -2.23; Ta 2.11 1.97 0.74; Si 0.42 -2.93 0.81; Ta -2.34 0.22 -2.08; N 0.41 3.04 1.07; Ta 2.70 0.63 -1.72; Ta 2.75 -0.58 1.66; Si -1.33 2.74 1.24; Ta -0.17 -2.05 -2.59; Ta -3.15 0.47 0.92; N -0.94 -2.62 1.81; N 1.69 0.68 2.88; N 2.05 2.55 -1.27; N 0.42 -3.41 -0.86"}, "at_the_top": {"neighbours": {"N": {"count": 5, "shortest_Å": 2.11, "mean_Å": 2.36}, "Si": {"count": 1, "shortest_Å": 2.84, "mean_Å": 2.84}, "Ta": {"count": 8, "shortest_Å": 3.16, "mean_Å": 3.47}}, "charge_e": 2.13, "volume_Å³": 13.3, "moment_μB": 0.2, "cell's_moment_μB": 0.8, "atoms_near": "N -0.97 -1.02 -1.58; N -1.21 1.37 1.06; N 1.68 -1.32 0.37; N -0.61 -2.14 1.17; Si 0.75 -2.73 0.23; N -0.47 1.75 -2.24; N 1.85 0.99 2.27; Ta -3.02 0.85 0.39; Ta 2.25 2.25 0.22; Ta 3.06 -0.25 1.07; N 1.49 -0.43 -2.87; Ta -2.05 0.58 -2.55; Si -1.16 3.09 0.69; N 0.55 3.33 0.47; N 0.71 -3.13 -1.43; Ta -2.70 -1.95 -1.34"}, "moving_most_across_the_top": "the guest", "at_the_end": {"neighbours": {"N": {"count": 5, "shortest_Å": 2.05, "mean_Å": 2.17}, "Si": {"count": 2, "shortest_Å": 2.88, "mean_Å": 2.89}, "Ta": {"count": 6, "shortest_Å": 3.2, "mean_Å": 3.39}}, "charge_e": 2.28, "volume_Å³": 11.9, "moment_μB": 0.0}, "jump_Å": 2.15, "neighbours_left_behind": 10, "other_atoms_that_moved_over_1_Å": [], "band": [[0.0, 0.0], [0.2, 0.09], [0.7, 0.3], [1.1, 0.05], [1.4, -0.23], [1.7, -0.59], [2.0, -1.06], [2.2, -1.24], [2.1, -1.27]], "moved_with_spin": false, "rise_in_the_cell's_pressure_from_start_to_top_GPa": -0.3, "estimated_change_at_a_relaxed_volume_eV": {"barrier": 0.0}}}], "run_times": ["r²SCAN relaxations and elastic bands in our DFT code, for a hop into a vacancy (111 atoms): 35 s on one H200.", "searches for lower electronic states, and single points in r²SCAN, PBEsol and RPBE, in our DFT code, 3 runs (111 to 112 atoms): 42 to 115 s each on one H200.", "a search for paths on the learned potential PET-MAD-S 1.6 (111 atoms): 638 s on 4 vCPUs (AMD EPYC).", "r²SCAN relaxations and elastic bands in our DFT code, for a hop into a vacancy (111 atoms): 64 s on one H100.", "searches for lower electronic states, and single points in r²SCAN, PBEsol and RPBE, in our DFT code, 3 runs (111 to 112 atoms): 43 to 131 s each on one H100.", "r²SCAN relaxations in our DFT code, of a guest on the host's site (112 atoms): 849 s on 8 vCPUs (Intel Xeon).", "r²SCAN relaxation of an element's crystal in our DFT code, 2 runs (1 to 2 atoms): 11 to 12 s each on 8 vCPUs (AMD EPYC).", "PBEsol relaxation of an element's crystal in our DFT code, 2 runs (1 to 2 atoms): 8 s each on 8 vCPUs (AMD EPYC).", "RPBE relaxation of an element's crystal in our DFT code, 2 runs (1 to 2 atoms): 9 s each on 8 vCPUs (AMD EPYC)."]}